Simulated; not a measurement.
{"formula": "SrMnPdAs2", "space_group": "I-4m2", "property": "electric field gradients and quadrupole couplings", "method": {"name": "r²SCAN", "program": "dft", "known_error": "In our tests on 74 crystals, none a known magnet or with a U, 83 quadrupole couplings lay typically 10% from the measured ones, but small ones can be far off, and in four salts with nearly degenerate d orbitals Fe's Mössbauer splittings were mostly 1.6 to 3 times too large."}, "notes": ["The gradients are for atoms at rest. Vzz is the tensor's principal value of largest size. A coupling is the size of eQVzz/h, for the isotope's tabulated quadrupole moment Q (Stone, IAEA, INDC(NDS)-0833, 2021).", "The remaining notes are on the crystal's structure and ground state.", "r²SCAN can give a metal moments that are too large, or that the real one lacks, and can choose the wrong order."], "caution": "Some of these results are doubtful; see the notes after them.", "values": {"sites": {"Sr": {"Vzz_1e21_V_per_m2": -0.66, "asymmetry": 0.0, "isotope": "87Sr", "quadrupole_coupling_size_MHz": 4.84, "highest_NQR_line_MHz": 0.806}, "Mn": {"Vzz_1e21_V_per_m2": -1.74, "asymmetry": 0.97, "isotope": "55Mn", "quadrupole_coupling_size_MHz": 13.9, "highest_NQR_line_MHz": 3.69}, "Pd": {"Vzz_1e21_V_per_m2": null}, "As": {"Vzz_1e21_V_per_m2": 13.3, "asymmetry": 0.78, "isotope": "75As", "quadrupole_coupling_size_MHz": 100.0, "highest_NQR_line_MHz": 54.8}}}, "structure": {"cell": {"a": 4.208, "c": 11.728}, "sites": [["Sr", "2a", 0, 0, 0], ["Mn", "2c", 0, 0.5, 0.25], ["Pd", "2d", 0, 0.5, 0.75], ["As", "4e", 0, 0, 0.3712]], "relaxed_in": "r²SCAN", "starting_structure": "a calculated one from the Alexandria database"}, "ground_state": {"method": "r²SCAN", "program": "dft", "energy_above_hull_meV_per_atom": 53, "magnetic_order": "antiferromagnetic"}, "notes_on_the_results": {"notes": ["In 10²¹ V/m², Vzz comes out as −3.09 (asymmetry 0.67) at Pd. That isn't given as a value, since it's what is left of large parts that cancel, on which our codes have disagreed.", "By Löwdin's projections, As's p orbital along the axis of Vzz holds 1.15 electrons, and the two across it 1.36 each on average. These counts move charge from anions to cations, so they compare only between sites with like neighbours, and to about 0.03 electron. In our tests such counts followed large changes of a gradient, but not always those of about 10%.", "At Sr and Mn, a coarser mesh of k-points may change the gradient by up to a quarter, or by 0.04 × 10²¹ V/m² where it is small.", "The gradients are those of the magnetic state, whose order, uneven filling of the orbitals or slight distortion can give a site a gradient or an asymmetry that the structure's symmetry forbids. Where it makes a site's atoms differ, the largest is given. Vzz runs from −8.8 to +13.3 at As and from −0.66 to −0.25 at Sr. An NQR line leaves out the hyperfine field of that order, which would split it.", "Where the asymmetry is near 1, Vzz's sign and axis say little.", "The remaining notes are on the crystal's structure and ground state.", "In its magnetic order, a distortion shifts atoms by up to 0.06 Å, which is averaged out in the structure that is given."]}, "run_times": {"this_property": ["r²SCAN single point with electric field gradients, 2 runs (20 atoms, spin-polarised): 1.9 min (288 k-points) and 2.6 min (484 k-points) on 16 vCPUs (AMD EPYC).", "r²SCAN single point (20 atoms, 288 k-points, spin-polarised): 2.4 min on 16 vCPUs (AMD EPYC).", "Together these used 1.8 vCPU-hours."]}}